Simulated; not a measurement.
{"formula": "Sc13Mg2", "space_group": "P-1", "property": "electric field gradients and quadrupole couplings", "method": {"name": "r²SCAN", "program": "dft", "known_error": "In our tests on 74 crystals, none a known magnet or with a U, 83 quadrupole couplings lay typically 10% from the measured ones, but small ones can be far off, and in four salts with nearly degenerate d orbitals Fe's Mössbauer splittings were mostly 1.6 to 3 times too large."}, "notes": ["The gradients are for atoms at rest. Vzz is the tensor's principal value of largest size. A coupling is the size of eQVzz/h, for the isotope's tabulated quadrupole moment Q (Stone, IAEA, INDC(NDS)-0833, 2021). A site's number counts its element's sites in the structure's order.", "The gradients are those of the magnetic state, whose order, uneven filling of the orbitals or slight distortion can give a site a gradient or an asymmetry that the structure's symmetry forbids. Where it makes a site's atoms differ, the largest is given. An NQR line leaves out the hyperfine field of that order, which would split it."], "caution": "Some of these results are doubtful; see the notes after them.", "structure": {"cell": {"a": 6.281, "b": 7.958, "c": 8.272, "alpha": 65.74, "beta": 79.2, "gamma": 83.05}, "sites": [["Sc", "1a", 0, 0, 0], ["Sc", "2i", 0.1233, 0.4834, 0.7576], ["Sc", "2i", 0.197, 0.2209, 0.1554], ["Sc", "2i", 0.254, 0.9457, 0.5757], ["Sc", "2i", 0.3155, 0.6691, 0.9721], ["Sc", "2i", 0.3809, 0.4064, 0.3873], ["Sc", "2i", 0.4761, 0.14, 0.7968], ["Mg", "2i", 0.0645, 0.75, 0.3832]], "relaxed_in": "r²SCAN", "starting_structure": "a calculated one from the Alexandria database"}, "values": {"sites": {"Sc1": {"Vzz_1e21_V_per_m2": 1.23, "asymmetry": 0.55, "Vzz_axis": "at 27° to its shortest bond (to Sc)", "isotope": "45Sc", "quadrupole_coupling_size_MHz": 6.56, "highest_NQR_line_MHz": 1.36}, "Sc2": {"Vzz_1e21_V_per_m2": -0.6, "asymmetry": 0.44, "Vzz_axis": "at 65° to its shortest bond (to Mg)", "isotope": "45Sc", "quadrupole_coupling_size_MHz": 3.19, "highest_NQR_line_MHz": 0.669}, "Sc3": {"Vzz_1e21_V_per_m2": -0.65, "asymmetry": 0.89, "Vzz_axis": "at 58° to its shortest bond (to Sc)", "isotope": "45Sc", "quadrupole_coupling_size_MHz": 3.46, "highest_NQR_line_MHz": 0.677}, "Sc4": {"Vzz_1e21_V_per_m2": 0.22, "asymmetry": 0.98, "isotope": "45Sc", "quadrupole_coupling_size_MHz": 1.16, "highest_NQR_line_MHz": 0.223}, "Sc5": {"Vzz_1e21_V_per_m2": -0.91, "asymmetry": 0.72, "Vzz_axis": "at 68° to its shortest bond (to Sc)", "isotope": "45Sc", "quadrupole_coupling_size_MHz": 4.83, "highest_NQR_line_MHz": 0.978}, "Sc6": {"Vzz_1e21_V_per_m2": 0.76, "asymmetry": 0.96, "Vzz_axis": "at 33° to its shortest bond (to Mg)", "isotope": "45Sc", "quadrupole_coupling_size_MHz": 4.06, "highest_NQR_line_MHz": 0.784}, "Sc7": {"Vzz_1e21_V_per_m2": -0.61, "asymmetry": 0.6, "Vzz_axis": "towards a neighbouring Sc", "isotope": "45Sc", "quadrupole_coupling_size_MHz": 3.25, "highest_NQR_line_MHz": 0.67}, "Mg": {"Vzz_1e21_V_per_m2": 0.52, "asymmetry": 0.33, "isotope": "25Mg", "quadrupole_coupling_size_MHz": 2.51, "highest_NQR_line_MHz": 0.739}}}, "ground_state": {"method": "r²SCAN", "program": "dft", "energy_above_hull_meV_per_atom": 66, "magnetic_order": "ferromagnetic", "kind_of_order_is_decided_in_this_method": false}, "notes_on_the_results": {"notes": ["At Mg, a coarser mesh of k-points may change the gradient by up to a quarter, or by 0.04 × 10²¹ V/m² where it is small.", "Where the asymmetry is near 1, Vzz's sign and axis say little.", "The remaining notes are on the crystal's structure and ground state.", "The magnetic order is undecided, since the lowest states are too close to rank with confidence. DFT often gives a metal weak moments that the real one lacks, so this one's may not be real."]}, "run_times": {"this_property": ["r²SCAN single point with electric field gradients, 2 runs (15 atoms, spin-polarised): 81 s (280 k-points) and 2.5 min (528 k-points) on 16 vCPUs (AMD EPYC)."]}}